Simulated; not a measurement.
{"material": "amorphous SiO₂/largely crystalline HfO₂ with an oxide layer of 75% Pa and 25% Ga", "family": "dipole layers between amorphous silica and largely crystalline hafnia", "design": {"dopant": "Pa", "codopant": "Ga", "share": 25}, "added_cations_1e14_per_cm2": {"Ga": 1.81, "Pa": 5.44}, "method": "Learned potentials made this structure. NEP89 quenched the two films, and PET-MAD relaxed them, and then, with every mass set to 25 u, melted the middle of the stack at 5000 K, held it at 3200 K for 4.5 ps, cooled it to 1400 K in 9 ps and then to 100 K, and relaxed it. r²SCAN at 500 eV (PAW, Γ point, dipole correction) then relaxed it for up to 12 steps, towards 0.12 eV/Å. Atoms tagged 0 stayed where the potentials put them, and those tagged 2 moved as one body. The undoped stacks' and crystalline oxides' values were calculated beforehand in the DFT code, with the same PAW files. A threshold shift is the vacuum step of a blank, which is the same stack with a layer of HfO₂, less this stack's.", "check_against_measurements": "This method missed its check: for six elements, differences between mean shifts were 0.32 V off, where 0.25 was allowed and predicting no change gives 0.44. That supports a large change's direction, and not its size. The other quantities are unchecked. No measured shift was compared for Ga. No measured shift was compared for Pa.", "limits": "There is no silicon channel, gate metal or fixed charge, and the layer was put at the interface by hand. The potentials have no explicit long-range electrostatics. PET-MAD's energies favour large dipoles more than r²SCAN's do, so it probably exaggerates differences between layers. The slab's free faces can set its gap. The melt's height is fixed by an assumed volume for each oxide, which the added thickness mostly repeats.", "note": "This is one small glass. Its step scatters from glass to glass by 0.6 to 1.2 V, depending on the layer, so only the mean of many is a prediction. A state's shares are as the DFT code divides it among the atoms, and another division would give other shares.", "zero_of_the_shifts": "The blank only adds HfO₂ to HfO₂, which should shift nothing, yet its vacuum step lies 0.26 ± 0.05 V from that of the stack with no layer, for an unknown cause. So the zero of these shifts is unsure by about that much, and those from the blank were mostly more negative than the measured ones. This layer's mean shift is negative from the blank and positive from the stack with no layer, so the calculation doesn't show which way it moves a threshold.", "threshold_shift_of_all_cells_V": {"mean": -0.136, "standard_error": 0.065, "cells": 128, "mean_from_the_stack_with_no_layer": 0.129}, "r2SCAN": {"vacuum_step_hafnia_less_silica_eV": -0.359, "slab_gap_eV": 2.667, "highest_filled_state_shares": {"O": 0.96, "Si": 0.0, "Hf": 0.04, "Pa": 0.0, "Ga": 0.0}, "lowest_empty_state_shares": {"O": 0.09, "Si": 0.0, "Hf": 0.0, "Pa": 0.9, "Ga": 0.0}, "threshold_shift_V": -1.185, "largest_force_left_eV_per_angstrom": 0.091, "dopants": {"Ga": {"effective_coordination_number": 4.92, "oxygen_bond_angstrom": 1.925, "share_of_its_oxygens_on_Si": 0.33, "share_of_its_oxygens_on_Hf": 0.78}, "Pa": {"effective_coordination_number": 4.63, "oxygen_bond_angstrom": 2.135, "share_of_its_oxygens_on_Si": 0.31, "share_of_its_oxygens_on_Hf": 0.81}}, "Si_O_Si_bridges": 40, "oxygens_on_one_Si": 16, "O_O_bonds": 0}, "structure_from_the_learned_potentials": {"cell_angstrom": [10.5, 10.5, 30.0], "elements": "O Si Si Si O O O Si O O O O O O O Si O O Si Si O O Si O O Si O O Si O Si O Si O Si O O O Si O O O O O Si Si O O O Si O O O O Si O O Si O O O O O Si O Si O Si Si Si O O O O O Hf O Hf O O Hf Hf Hf Hf Hf O O O Hf O O O O Hf O Hf O O O O O O O O O O O O O Hf O Hf Hf O Hf Hf O O O O Hf Hf O O O Hf O O Hf O Hf Hf Hf O O O Hf O O O O Hf O O Pa Pa O O Pa O O O Pa Ga O O Ga O O O Pa O O O O O O Pa O O", "tags": "11101010011010101100010010001110100001111110111101101010100001010011101011112111111121212122222122121222122212212221111121112221112222112212212111111111111111111111111111", "positions_angstrom": [[0.147, 7.103, 14.36], [6.383, 9.243, 10.74], [4.135, 7.916, 12.131], [6.634, 8.382, 7.683], [5.702, 0.162, 11.276], [3.826, 2.789, 8.998], [0.044, 8.654, 10.561], [9.465, 2.589, 8.451], [0.504, 2.255, 7.987], [9.033, 6.495, 10.91], [2.972, 9.054, 12.275], [0.215, 10.23, 7.944], [7.596, 9.097, 11.808], [9.564, 5.928, 6.263], [8.836, 0.22, 10.113], [0.152, 10.073, 6.309], [0.425, 4.654, 15.261], [6.898, 2.301, 10.07], [8.408, 1.641, 6.014], [4.251, 2.934, 7.458], [5.741, 6.997, 7.685], [7.442, 8.501, 14.521], [5.97, 5.375, 7.606], [7.142, 5.053, 6.542], [7.57, 4.383, 11.398], [5.689, 0.572, 6.276], [8.088, 7.968, 7.14], [10.138, 7.206, 8.574], [2.143, 5.609, 11.517], [4.997, 7.852, 13.506], [6.506, 3.867, 10.331], [8.391, 1.663, 7.649], [3.621, 3.122, 10.557], [6.766, 9.087, 9.125], [2.854, 0.858, 6.322], [1.548, 0.157, 5.65], [4.211, 0.313, 5.606], [1.025, 0.598, 10.173], [10.302, 7.135, 10.15], [9.801, 8.754, 16.407], [5.063, 3.752, 11.074], [10.263, 10.424, 12.353], [2.498, 4.23, 10.762], [4.683, 4.481, 7.159], [10.313, 7.303, 15.956], [6.455, 7.31, 13.995], [7.107, 6.488, 12.766], [9.415, 2.611, 10.072], [3.076, 2.492, 6.397], [0.918, 9.34, 19.136], [9.32, 5.106, 13.172], [6.43, 4.784, 9.042], [5.175, 8.163, 10.916], [9.149, 4.119, 8.054], [8.282, 5.663, 12.076], [2.651, 0.53, 7.932], [8.965, 6.416, 16.246], [9.586, 7.378, 7.04], [9.504, 0.503, 5.615], [8.792, 3.213, 5.615], [6.974, 1.133, 5.425], [3.43, 1.842, 11.498], [6.045, 9.573, 6.77], [8.266, 1.639, 10.698], [5.433, 1.809, 7.313], [8.686, 4.574, 6.56], [1.436, 5.295, 12.919], [10.236, 10.187, 10.755], [0.194, 5.511, 13.914], [1.196, 0.878, 8.566], [6.226, 6.321, 15.27], [10.424, 8.464, 6.143], [3.001, 6.766, 19.011], [1.592, 4.621, 17.854], [1.741, 2.162, 20.872], [6.872, 1.394, 16.388], [10.297, 1.256, 22.759], [5.277, 3.025, 19.202], [3.416, 3.928, 19.623], [1.286, 5.33, 20.532], [8.757, 1.695, 19.256], [9.818, 4.472, 20.621], [3.182, 0.687, 20.624], [6.757, 6.333, 20.116], [6.797, 5.035, 24.148], [10.33, 0.058, 18.698], [5.049, 8.987, 24.512], [5.058, 1.798, 20.96], [5.049, 7.619, 23.042], [4.035, 0.776, 13.895], [3.293, 3.784, 22.562], [6.797, 6.503, 22.753], [10.301, 3.784, 22.565], [10.297, 5.033, 24.151], [3.295, 1.255, 22.757], [8.262, 10.169, 13.453], [5.044, 3.738, 24.513], [1.55, 8.984, 24.514], [6.645, 1.306, 18.714], [10.296, 6.503, 22.758], [8.48, 5.916, 20.968], [1.549, 3.737, 24.525], [1.546, 0.926, 24.575], [8.547, 0.93, 24.573], [8.337, 0.134, 20.527], [8.544, 6.182, 24.572], [6.804, 3.782, 22.565], [5.048, 0.928, 24.567], [10.302, 3.052, 19.09], [5.048, 2.369, 23.041], [6.805, 9.032, 22.559], [1.856, 2.895, 18.896], [1.546, 7.618, 23.039], [1.546, 6.18, 24.572], [8.548, 7.62, 23.04], [3.127, 1.668, 15.617], [5.076, 4.003, 17.503], [3.457, 6.48, 11.808], [0.29, 7.886, 19.345], [1.702, 2.026, 13.822], [10.297, 10.28, 24.145], [3.553, 5.602, 20.615], [4.591, 9.754, 20.022], [7.597, 3.576, 18.832], [3.299, 6.504, 22.758], [6.8, 10.284, 24.144], [10.299, 9.033, 22.558], [8.702, 2.741, 20.988], [5.132, 4.573, 15.685], [8.891, 1.842, 17.13], [1.546, 2.371, 23.048], [8.549, 2.373, 23.046], [3.296, 10.28, 24.144], [8.552, 3.738, 24.523], [9.704, 5.476, 18.687], [6.837, 0.76, 14.407], [3.296, 5.033, 24.149], [6.801, 1.255, 22.754], [5.025, 7.124, 20.962], [5.049, 6.18, 24.575], [8.551, 8.987, 24.515], [3.22, 7.721, 17.31], [3.296, 9.032, 22.557], [1.578, 1.93, 16.972], [2.064, 0.374, 12.919], [0.153, 0.293, 16.468], [3.257, 3.66, 15.426], [1.75, 9.856, 20.395], [5.567, 1.732, 12.725], [7.134, 8.281, 19.371], [3.557, 6.112, 16.069], [5.076, 8.311, 17.187], [8.643, 4.415, 17.24], [0.977, 6.241, 18.814], [5.498, 4.771, 20.289], [1.137, 6.341, 10.508], [2.066, 4.939, 16.131], [7.163, 3.528, 15.988], [9.564, 0.447, 14.753], [4.912, 1.471, 16.4], [7.184, 8.006, 17.113], [6.98, 6.078, 18.065], [3.472, 1.592, 18.872], [1.156, 6.9, 16.792], [1.932, 9.31, 17.796], [7.412, 9.999, 16.913], [5.441, 3.329, 13.919], [6.437, 10.188, 20.39], [1.941, 10.363, 15.188], [7.991, 1.48, 12.27]]}, "structure_after_r2SCAN": {"cell_angstrom": [10.5, 10.5, 30.0], "elements": "O Si Si Si O O O Si O O O O O O O Si O O Si Si O O Si O O Si O O Si O Si O Si O Si O O O Si O O O O O Si Si O O O Si O O O O Si O O Si O O O O O Si O Si O Si Si Si O O O O O Hf O Hf O O Hf Hf Hf Hf Hf O O O Hf O O O O Hf O Hf O O O O O O O O O O O O O Hf O Hf Hf O Hf Hf O O O O Hf Hf O O O Hf O O Hf O Hf Hf Hf O O O Hf O O O O Hf O O Pa Pa O O Pa O O O Pa Ga O O Ga O O O Pa O O O O O O Pa O O", "tags": "11101010011010101100010010001110100001111110111101101010100001010011101011112111111121212122222122121222122212212221111121112221112222112212212111111111111111111111111111", "positions_angstrom": [[0.188, 6.98, 14.39], [6.417, 9.229, 10.745], [4.176, 7.891, 12.156], [6.634, 8.382, 7.683], [5.779, 0.163, 11.272], [3.826, 2.789, 8.998], [0.105, 8.634, 10.556], [9.465, 2.589, 8.451], [0.504, 2.255, 7.987], [9.096, 6.467, 10.926], [3.032, 9.044, 12.322], [0.215, 10.23, 7.944], [7.653, 9.038, 11.774], [9.564, 5.928, 6.263], [8.858, 0.19, 10.094], [0.152, 10.073, 6.309], [0.518, 4.51, 15.232], [6.937, 2.278, 10.019], [8.408, 1.641, 6.014], [4.251, 2.934, 7.458], [5.741, 6.997, 7.685], [7.509, 8.403, 14.493], [5.97, 5.375, 7.606], [7.142, 5.053, 6.542], [7.634, 4.337, 11.359], [5.689, 0.572, 6.276], [8.088, 7.968, 7.14], [10.138, 7.206, 8.574], [2.184, 5.587, 11.504], [5.052, 7.778, 13.523], [6.548, 3.837, 10.308], [8.391, 1.663, 7.649], [3.668, 3.082, 10.572], [6.766, 9.087, 9.125], [2.854, 0.858, 6.322], [1.548, 0.157, 5.65], [4.211, 0.313, 5.606], [1.038, 0.583, 10.171], [10.348, 7.114, 10.145], [9.909, 8.613, 16.451], [5.124, 3.686, 11.089], [10.272, 10.394, 12.341], [2.563, 4.208, 10.77], [4.683, 4.481, 7.159], [10.396, 7.155, 15.997], [6.51, 7.215, 13.993], [7.147, 6.406, 12.75], [9.439, 2.583, 10.072], [3.076, 2.492, 6.397], [1.046, 9.157, 19.115], [9.377, 5.021, 13.156], [6.43, 4.784, 9.042], [5.205, 8.159, 10.937], [9.149, 4.119, 8.054], [8.344, 5.604, 12.067], [2.651, 0.53, 7.932], [9.06, 6.261, 16.298], [9.586, 7.378, 7.04], [9.504, 0.503, 5.615], [8.792, 3.213, 5.615], [6.974, 1.133, 5.425], [3.472, 1.798, 11.507], [6.045, 9.573, 6.77], [8.284, 1.606, 10.68], [5.433, 1.809, 7.313], [8.686, 4.574, 6.56], [1.488, 5.244, 12.902], [10.251, 10.158, 10.747], [0.254, 5.402, 13.914], [1.196, 0.878, 8.566], [6.317, 6.223, 15.275], [10.424, 8.464, 6.143], [3.123, 6.576, 19.021], [1.718, 4.439, 17.857], [1.847, 1.954, 20.884], [6.997, 1.226, 16.422], [10.422, 1.043, 22.782], [5.385, 2.84, 19.226], [3.534, 3.734, 19.656], [1.41, 5.137, 20.552], [8.91, 1.513, 19.286], [9.933, 4.298, 20.658], [3.307, 0.498, 20.65], [6.872, 6.152, 20.117], [6.922, 4.822, 24.17], [10.467, -0.11, 18.696], [5.173, 8.774, 24.534], [5.198, 1.589, 20.968], [5.173, 7.406, 23.064], [4.085, 0.784, 13.872], [3.417, 3.572, 22.584], [6.922, 6.29, 22.776], [10.425, 3.571, 22.587], [10.421, 4.82, 24.173], [3.42, 1.042, 22.779], [8.309, 10.088, 13.441], [5.169, 3.525, 24.535], [1.674, 8.771, 24.536], [6.799, 1.165, 18.734], [10.421, 6.29, 22.78], [8.594, 5.747, 20.988], [1.674, 3.524, 24.547], [1.671, 0.713, 24.597], [8.672, 0.717, 24.596], [8.468, -0.067, 20.498], [8.668, 5.969, 24.594], [6.929, 3.569, 22.587], [5.173, 0.715, 24.589], [10.428, 2.891, 19.106], [5.172, 2.156, 23.063], [6.929, 8.819, 22.581], [1.977, 2.713, 18.93], [1.671, 7.405, 23.061], [1.67, 5.967, 24.594], [8.672, 7.408, 23.062], [3.252, 1.517, 15.669], [5.177, 3.819, 17.531], [3.488, 6.469, 11.803], [0.427, 7.701, 19.333], [1.715, 1.964, 13.85], [10.422, 10.068, 24.167], [3.682, 5.408, 20.65], [4.722, 9.56, 20.122], [7.771, 3.443, 18.877], [3.423, 6.291, 22.78], [6.924, 10.071, 24.166], [10.424, 8.82, 22.58], [8.834, 2.545, 21.007], [5.247, 4.443, 15.728], [9.04, 1.664, 17.141], [1.671, 2.158, 23.07], [8.674, 2.16, 23.068], [3.421, 10.067, 24.166], [8.677, 3.525, 24.545], [9.831, 5.304, 18.726], [6.885, 0.687, 14.38], [3.421, 4.82, 24.171], [6.925, 1.042, 22.776], [5.146, 6.912, 20.98], [5.173, 5.968, 24.597], [8.675, 8.774, 24.537], [3.314, 7.54, 17.321], [3.421, 8.819, 22.579], [1.69, 1.728, 17.015], [2.103, 0.373, 12.909], [0.248, 0.151, 16.475], [3.369, 3.492, 15.471], [1.898, 9.652, 20.365], [5.644, 1.708, 12.759], [7.188, 8.099, 19.344], [3.658, 5.943, 16.071], [5.169, 8.11, 17.166], [8.777, 4.246, 17.293], [1.112, 6.043, 18.837], [5.632, 4.583, 20.279], [1.187, 6.31, 10.479], [2.152, 4.788, 16.126], [7.269, 3.379, 16.056], [9.601, 0.248, 14.789], [5.04, 1.284, 16.42], [7.27, 7.822, 17.105], [7.128, 5.892, 18.053], [3.587, 1.393, 18.888], [1.26, 6.717, 16.782], [2.015, 9.14, 17.746], [7.469, 9.822, 16.904], [5.552, 3.301, 13.946], [6.566, 10.019, 20.435], [1.991, 10.298, 15.148], [8.011, 1.447, 12.254]]}, "run_times": ["melt and quench of 2 cells with the learned potential PET-MAD, 64 runs (170 atoms): 2,707 to 6,638 s each on 4 vCPUs (AMD EPYC, Intel Xeon).", "r²SCAN relaxation, 128 runs (170 atoms): 291 to 1,567 s each on 16 vCPUs (AMD EPYC, Intel Xeon).", "HSE06 single point, 4 runs (170 atoms): 476 to 1,054 s each on 16 vCPUs (AMD EPYC, Intel Xeon)."]}